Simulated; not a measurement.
{"formula": "SrFe2Ga3", "space_group": "Cmcm", "property": "relaxed structure and formation energy", "method": {"name": "r²SCAN", "program": "dft", "known_error": "On magnetic metals in our tests, it missed measured formation enthalpies by 0.08 eV per atom and volumes by 2% on average."}, "notes": ["A learned potential took the relaxation's first steps, and DFT finished it. No distortion of lower symmetry was looked for, except any that an order of spins or orbitals brings, so the crystal may be unstable against one.", "The hull is built from a list of measured and predicted phases of these elements, in the same method. Most of those were relaxed by a learned potential and then loosely by DFT, which in a few left the potential's cell as it was.", "In our tests the cohesive energies of 22 transition metals missed by 0.4 eV per atom on average, and a compound carries its elements' errors in proportion.", "The states at the Fermi level are averaged over about 0.1 eV.", "A label such as Ga1 counts that element's sites, in the structure's order.", "Our list of phases has no other structure of this formula, so none was compared.", "r²SCAN puts the magnetic metals Cr, Fe and Co too low in energy beside many of their compounds, so one that has been made can seem unstable, most of all where that element is among its competing phases. In our tests, the formation energies of CoSb, Co₂P, Zr₂Co, HfCo₂, FeGe, FeSi and Cr₃Si lay about 0.1 to 0.2 eV per atom above measured ones, but those of Pt's alloys with Cr or Fe (CrPt₃, FePt, FePt₃ and Fe₃Pt) lay about as far below.", "r²SCAN can give a metal moments that are too large, or that the real one lacks, and can choose the wrong order."], "values": {"formation_energy_eV_per_atom": -0.27, "energy_above_hull_meV_per_atom": 104, "cohesive_energy_eV_per_atom": 3.54, "band_gap_eV": 0.0, "states_at_fermi_level_per_eV_per_atom": 0.49, "unenhanced_sommerfeld_coefficient_mJ_per_K2_per_mol_of_atoms": 1.15, "density_g_per_cm3": 6.22, "volume_Å3_per_atom": 18.17, "magnetic_order": "antiferromagnetic", "kind_of_order_is_decided_in_this_method": true, "net_moment_μB_per_formula_unit": 0.0, "dimensions_of_bonding": 3, "is_polar": false, "nearest_neighbours_Å": {"Fe–Ga": 2.49, "Sr–Ga": 3.21}, "neighbours": {"Sr": "11 Ga (9 at 3.21 to 3.37 and 2 at 3.90 Å), 8 Fe (4 at 3.59 and 4 at 3.68 Å) and 2 Sr at 3.80 Å", "Fe": "6 Ga (2 at 2.49, 2 at 2.53 and 2 at 2.57 Å), 2 Fe at 2.55 Å and 4 Sr (2 at 3.59 and 2 at 3.68 Å)", "Ga1": "4 Fe at 2.53 Å, 4 Ga (2 at 2.68 and 2 at 2.76 Å) and 3 Sr (1 at 3.24 and 2 at 3.37 Å)", "Ga2": "4 Fe (2 at 2.49 and 2 at 2.57 Å), 3 Ga (1 at 2.68 and 2 at 2.77 Å) and 4 Sr (1 at 3.21, 2 at 3.32 and 1 at 3.90 Å)"}, "lowest_mixture_of_other_formulas": [{"formula": "Fe3Ga", "space_group": "Pm-3m", "share_of_atoms": 0.444, "formation_energy_eV_per_atom": -0.126, "structure_is_from": "the Materials Project"}, {"formula": "SrGa2", "space_group": "P6/mmm", "share_of_atoms": 0.417, "formation_energy_eV_per_atom": -0.602, "structure_is_from": "the Materials Project"}, {"formula": "SrGa4", "space_group": "I4/mmm", "share_of_atoms": 0.139, "formation_energy_eV_per_atom": -0.479, "structure_is_from": "the Materials Project"}], "energy_above_that_mixture_meV_per_atom": 104}, "structure": {"cell": {"a": 10.343, "b": 8.252, "c": 5.108}, "sites": [["Sr", "4c", 0, 0.1701, 0.25], ["Fe", "8e", 0.2943, 0, 0], ["Ga", "4c", 0, 0.5627, 0.25], ["Ga", "8g", 0.2, 0.7696, 0.25]], "relaxed_in": "r²SCAN", "before_relaxation": {"source": "a calculated one from the Alexandria database", "space_group": "Cmcm", "cell": {"a": 10.157, "b": 8.094, "c": 5.035}, "sites": [["Sr", "4c", 0, 0.1599, 0.25], ["Fe", "8e", 0.2939, 0, 0], ["Ga", "4c", 0, 0.553, 0.25], ["Ga", "8g", 0.2005, 0.7709, 0.25]]}}, "notes_on_the_results": {"notes": ["The formation energy is relative to fcc Sr (ferromagnetic in r²SCAN, unlike the real metal; the moments lower it by about 8 meV per atom), ferromagnetic bcc Fe and α-Ga."]}, "run_times": {"relaxation_and_ground_state": ["The learned potential PET-OMat, first guess at the structure, which DFT may not use (12 atoms): 11 s on 4 vCPUs (AMD EPYC).", "r²SCAN single point, 2 runs (12 atoms): 22 s (48 k-points, spin-polarised) and 22 s (200 k-points, light settings) on 4 vCPUs.", "r²SCAN single point, 21 runs (spin-polarised): from 31 s (12 atoms, 200 k-points, light settings) to 3.0 min (24 atoms, 96 k-points, light settings) on 16 vCPUs, summing to 25 min.", "r²SCAN relaxation, with its SCF unconverged (12 atoms, 192 k-points, spin-polarised, 1 step): 70 s on 16 vCPUs (AMD EPYC).", "r²SCAN relaxation, 3 runs (spin-polarised): from 4.5 min to 8.3 min (both of those: 12 atoms, 192 k-points, 7 steps) on 16 vCPUs (Intel Xeon), summing to 18 min.", "r²SCAN single point with band energies (12 atoms, 432 k-points, bands at 185 k-points, spin-polarised): 3.4 min on 16 vCPUs (Intel Xeon).", "Together these used 13 vCPU-hours."]}}